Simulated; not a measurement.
{"formula": "BaSrTi2O6", "space_group": "P4/mmm", "property": "surface energy and band edges", "of": {"face": "(1 0 1)", "termination": "half a plane of SrO, with TiO2 at 0.89 Å beneath it as cut"}, "method": {"name": "r²SCAN on a slab, with HSE06 for the band edges that are marked so", "program": "dft", "known_error": "In our tests on ten faces, ionisation energies were on average 0.4 eV off in HSE06 and 0.8 in r²SCAN, and up to 1.1 and 1.7 too low (MgO), and seven faces' affinities 0.3 and 0.4 eV off on average, and up to 0.9 and 1.2; the surface energy is untested."}, "notes": ["The cut leaves half of one plane on each side, and a face that ends in a whole plane can have very different values.", "The slab is bare and stoichiometric. A learned potential (PET-OMat) chose its cut and starting positions, from which r²SCAN relaxed it, with its middle held. A reconstruction may have been missed.", "The remaining notes are on the crystal's structure and ground state.", "The gap in r²SCAN is typically 20 to 30% too narrow, by our tests."], "caution": "Some of these results are doubtful; see the notes after them.", "structure": {"cell": {"a": 3.951, "c": 7.899}, "sites": [["Ba", "1a", 0, 0, 0], ["Sr", "1b", 0, 0, 0.5], ["Ti", "2h", 0.5, 0.5, 0.2551], ["O", "1c", 0.5, 0.5, 0], ["O", "1d", 0.5, 0.5, 0.5], ["O", "4i", 0, 0.5, 0.2583]], "relaxed_in": "r²SCAN", "starting_structure": "a calculated one from the Alexandria database", "slab": {"atoms": 100, "thickness_A": 17.7, "surface_cell": {"a": 7.9, "b": 8.83, "gamma": 90.0}}}, "values": {"surface_energy_J_per_m2": 1.18, "ionisation_energy_eV": 5.47, "electron_affinity_eV": 3.25, "ionisation_energy_hse06_eV": 6.17, "electron_affinity_hse06_eV": 2.9, "gap_at_face_eV": 2.21, "tensile_surface_stress_averaged_over_directions_N_per_m": -1.1, "outer_atoms_move_out_from_slab_middle_A": {"O": -0.05, "Sr": -0.2}}, "ground_state": {"method": "r²SCAN", "program": "dft", "energy_above_hull_meV_per_atom": 5, "magnetic_order": "none"}, "notes_on_the_results": {"notes": ["Relaxing moves O atoms by up to 1.4 Å, so the values are of a face that has rearranged, and may no longer end as it was cut.", "The surface stress isn't converged with thickness: a thinner slab gives -0.5 N/m.", "The cut breaks 17.2 Sr–O (2.75 to 2.79 Å), 11.5 Ba–O (2.79 to 2.84 Å) and 8.6 Ti–O (1.98 to 2.01 Å) bonds per nm², for the two new faces together.", "Another cut of this face gives 1.15 J/m²."]}, "run_times": {"this_property": ["The learned potential PET-OMat, first guess at the structure, which DFT may not use (10 atoms): 8 s on 4 vCPUs (Intel Xeon).", "The learned potential PET-OMat, screening and relaxations of candidate slabs, 3 runs (at most 128 atoms): from 51 s (1 face) to 7.4 min (12 faces) on 16 vCPUs, summing to 9.8 min.", "r²SCAN single point, 10 runs: from 4 s (10 atoms, 126 k-points) to 40 s (30 atoms, 36 k-points, cell with vacuum) on 4 vCPUs, summing to 3.0 min.", "r²SCAN single point, 7 runs (cell with vacuum): from 21 s (50 atoms, 18 k-points) to 72 s (100 atoms, 9 k-points) on 16 vCPUs (AMD EPYC), summing to 4.5 min.", "r²SCAN single point (60 atoms, 9 k-points, cell with vacuum): 4 s on one H100 GPU.", "r²SCAN relaxation in a fixed cell, 2 runs (cell with vacuum): 4 s (20 atoms, 25 k-points, 5 steps) and 6 s (60 atoms, 6 k-points, 9 steps) on one H100 GPU.", "r²SCAN relaxation in a fixed cell, 6 runs (cell with vacuum): from 17 s (30 atoms, 15 k-points, 6 steps) to 3.0 min (100 atoms, 6 k-points, 11 steps) on 16 vCPUs (AMD EPYC), summing to 8.1 min.", "r²SCAN single point with band energies, 4 runs (cell with vacuum): from 20 s (30 atoms, 36 k-points, bands at 23 k-points) to 2.1 min (100 atoms, 9 k-points, bands at 16 k-points) on 16 vCPUs (AMD EPYC), summing to 5.4 min.", "r²SCAN single point with band energies (10 atoms, 64 k-points, bands at 1 k-point): 9 s on 4 vCPUs (AMD EPYC).", "HSE06 single point (10 atoms, 64 k-points): 9 s on 16 vCPUs (AMD EPYC).", "HSE06 single point, 4 runs (cell with vacuum): from 57 s (20 atoms, 16 k-points) to 70 min (60 atoms, 4 k-points) on 16 vCPUs, summing to 2.4 h.", "Together these used 46 vCPU-hours and 13 s of an H100.", "These runs were for 4 cuts of its faces together."]}}